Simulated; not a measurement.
{"formula": "Li2AuBi", "space_group": "F-43m", "property": "Mössbauer parameters", "of": {"nucleus": "197Au"}, "method": {"name": "r²SCAN", "program": "dft", "known_error": "In our tests on ten salts, and no alloy, its splittings missed the measured ones by 0.4 mm/s on average, and by as much where they were small."}, "notes": ["The parameters are for atoms at rest. They are calculated with harder PAW data than usual. Velocities are for the γ ray of 77.3 keV.", "The values leave out spin–orbit coupling."], "values": {"sites": {"Au": {"isomer_shift_mm_per_s": null, "quadrupole_splitting_mm_per_s": 0}}}, "structure": {"cell": {"a": 6.742}, "sites": [["Li", "4a", 0, 0, 0], ["Li", "4c", 0.25, 0.25, 0.25], ["Au", "4b", 0.5, 0.5, 0.5], ["Bi", "4d", 0.75, 0.75, 0.75]], "relaxed_in": "r²SCAN", "starting_structure": "a measured one from the Crystallography Open Database"}, "ground_state": {"method": "r²SCAN", "program": "dft", "energy_above_hull_meV_per_atom": 30, "magnetic_order": "none"}, "notes_on_the_results": {"notes": ["At Au the isomer shift comes out as +2.13 mm/s.", "By Löwdin's projections, Au's d orbitals hold 9.78 electrons. These counts move charge from anions to cations, so they compare only between sites with like neighbours, and to about 0.03 electron.", "The isomer shift is against a source in Pt, from the density at the nucleus by a straight line that is fitted to the measured shifts of 12 sites. It misses those by nearly a fifth of their range, so the shift isn't given as a value.", "The remaining notes are on the crystal's structure and ground state.", "Spin–orbit coupling takes the ground state's density of states at the Fermi level from 0.10 to 0.07 per eV per atom."]}, "run_times": {"this_property": ["r²SCAN single point with electric field gradients, 2 runs (4 atoms, 800 eV cutoff): 27 s (17×17×17 k-mesh) and 61 s (24×24×24 k-mesh) on 4 vCPUs (AMD EPYC).", "r²SCAN single point (4 atoms, 14×14×14 k-mesh): 11 s on 4 vCPUs (AMD EPYC).", "Together these used 6.6 vCPU-minutes."]}}